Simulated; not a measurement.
{"formula": "CaV2O6", "space_group": "C2/m", "property": "point defect", "of": {"defect": "interstitial H"}, "method": {"name": "DD-RSH-CAM supercell at one k-point, with the atoms held where r²SCAN left them after a search in PBEsol, and corrected for its size", "program": "VASP 6.6.1, with our DFT code for the band gap and the permittivities, and pydefect 0.10.1 for the correction"}, "notes": ["Charges from +1 to −1 were calculated, in a supercell of 54 atoms whose images lie 9.5 Å apart. There, at one mean-value k-point, away from Γ, VASP relaxed eleven defect structures with PBEsol, and then, with r²SCAN, the best at each charge that the defect held. A relaxation stops, often at its first step in the second functional, once it is predicted to gain under 4 meV more in the first or 8 meV in the second, and that gain is counted. One that runs out of steps may have up to 50 meV left. The size correction (after Kumagai and Oba) uses a static permittivity of 7.4 to 17.5 by axis.", "VASP then ran DD-RSH-CAM on four of the defect's structures and on the perfect cell, with the atoms held. Those are the states that were stable in r²SCAN or might become so, and the hybrid hasn't tested any other charge. The valence-band top is the perfect cell's highest level, moved by r²SCAN's step from its k-point to the true top, and the gap of 6.4 eV is DD-RSH-CAM's by our DFT code. DD-RSH-CAM's share of exact exchange falls from 100% at short range to 27% at long range, which is the inverse of the crystal's electronic permittivity, and is half way between at 0.4 Å. Where a band edge is made of d levels whose shell isn't full, DD-RSH-CAM's gap can be far too wide: by 1 to 3 eV in the monoxides from MnO to NiO (Liu et al., 2020, J. Phys.: Condens. Matter 32, 015502). In our tests it is 0.7 eV too wide in TiO₂, whose shell is empty, and in LiCoO₂, whose cobalt has no moment, it is 6.5 eV where HSE06 gives 4.2.", "Only its likeliest places were calculated, so a lower one may have been missed. Only the nearest neighbours are listed, so longer bonds may be left out.", "The remaining notes are on the crystal's structure and ground state.", "A crystal with this formula and space group has been made, but this one began from another, predicted structure, and needn't have the same arrangement of atoms.", "In our tests on thirteen oxides of pentavalent V, the gap in r²SCAN was from 13% narrower than the measured one to 30% wider, and more often wider."], "caution": "Some of these results are doubtful; see the notes after them.", "structure": {"cell": {"a": 10.111, "b": 3.636, "c": 7.131, "beta": 103.51}, "sites": [["Ca", "2a", 0, 0, 0], ["V", "4i", 0.2362, 0, 0.6712], ["O", "4i", 0.0901, 0, 0.7282], ["O", "4i", 0.246, 0, 0.3964], ["O", "4i", 0.36, 0, 0.874]], "relaxed_in": "r²SCAN", "starting_structure": "a calculated one from the Alexandria database"}, "values": {"host_band_gap_eV": 6.41, "stable_charges": [1, 0], "transition_levels": [{"charges": "+1/0", "above_valence_band_eV": 2.76, "below_conduction_band_eV": 3.65}]}, "ground_state": {"method": "r²SCAN", "program": "our DFT code", "energy_above_hull_meV_per_atom": 0, "magnetic_order": "none"}, "notes_on_the_results": {"notes": ["As the Fermi level rises through the gap, the defect's charge goes from +1 to 0. (+1/0) lies 2.76 eV above the valence-band top and 3.65 eV below the conduction-band bottom. No negative state was found to be stable in the gap.", "Counting from the valence-band top, the study from r²SCAN's energies, in HSE06's gap of 4.5 eV, has (+1/0) at 2.97 eV. That puts (+1/0) 1.54 eV below HSE06's conduction-band bottom.", "At a charge of +1, it has 1 O at 0.99 Å. At a charge of 0, with one unpaired electron and 85% of the atoms' spin on one V, it has 1 O at 0.96 Å.", "At a charge of 0, DD-RSH-CAM leaves a force of 1.8 eV/Å, net of any in the perfect cell, on an atom, so that state might gain up to some tenths of an eV by relaxing.", "In r²SCAN the lowest state at a charge of −1 came from the proton's own structure, and lies 0.56 eV below the best from the other starting structures. From +1 to that state the H stays bonded to O, and the highest filled orbital then has its largest share, 35%, on one V."], "on_the_method": {"known_error": "This sort of defect wasn't checked systematically, but donors' levels deeper than 0.1 eV were 0.4 eV from measured ones on average, and anion vacancies' 0.2 eV."}}, "run_times": {"this_property": ["Our DFT code, r²SCAN DFPT permittivity and Born charges with their ground state (9 atoms, 100 k-points, further k-points of its own for the field's response): 11 s on 16 vCPUs (AMD EPYC).", "Our DFT code, RPA@r²SCAN dielectric matrix at one q-point with its ground state (9 atoms, 9 k-points, 1,144 empty bands, 150 eV screening cutoff): 22 s on 16 vCPUs (Intel Xeon).", "Our DFT code, DD-RSH-CAM single point (9 atoms, 50 k-points): 41 s on 16 vCPUs (Intel Xeon).", "Our DFT code, DD-RSH-CAM's screened stand-in single point with band energies (9 atoms, 50 k-points, bands at 4 k-points): 41 s on 16 vCPUs (Intel Xeon).", "Our DFT code, r²SCAN single point (9 atoms, 100 k-points): 7 s on 4 vCPUs (AMD EPYC).", "Our DFT code, HSE06 single point with band energies (9 atoms, 50 k-points, bands at 4 k-points): 43 s on 16 vCPUs (AMD EPYC).", "Our DFT code, r²SCAN single point with band energies (9 atoms, 162 k-points, bands at 4 k-points): 7 s on 4 vCPUs (AMD EPYC).", "Our DFT code, r²SCAN DFPT Γ-point phonons, permittivity and Born charges with their ground state (9 atoms, 100 k-points, further k-points of its own for the field's response): 17 s on 16 vCPUs (AMD EPYC).", "pydefect, finite-size charge corrections, 15 runs: 2 to 3 s each on 4 vCPUs, summing to 33 s.", "Its runs, timed or not, include those on the perfect crystal, and the semilocal search for the defect's structures."]}}